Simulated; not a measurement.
{"formula": "BaIr2Cu", "space_group": "R3m", "property": "surface energy and work function", "of": {"face": "(1 0 -1 1)", "terminations": ["Ir, with Ir at 1.20 Å and Ba at 1.88 Å beneath it as cut", "Cu, with Ba at 0.67 Å beneath it as cut"]}, "method": {"name": "r²SCAN on a slab", "program": "dft", "known_error": "In our r²SCAN tests on four faces of Fe and Ni, work functions were 0.25 to 1.0 eV too low, and Fe's mean surface energy matched measurement; other magnets' are untested."}, "notes": ["The slab was started in the crystal's magnetic order, and no other was tried at the face.", "The surface stress is rough: in our test on one face of a metal, it went from 0.8 to 1.9 N/m with the mesh and the thickness.", "The moments are sizes, for each element's outermost atoms, however deep those lie. Each is within a sphere whose radius is about 0.4 of its atom's shortest bond, so a change in that bond at the face changes the value by that alone.", "The cut breaks 16.1 Ba–Ir (3.54 to 3.88 Å), 12.1 Ir–Cu (2.56 to 2.58 Å), 4.0 Ba–Cu (3.56 Å) and 4.0 Ir–Ir (2.52 Å) bonds per nm², for the two new faces together.", "The slab's two sides differ, so its energy and stress are their means, and any pair of numbers is in the order of the terminations.", "The slab is bare and stoichiometric. A learned potential (PET-OMat) chose its cut and starting positions, from which r²SCAN relaxed it, with its middle held. A reconstruction may have been missed, and no other thickness was tried.", "The values leave out spin–orbit coupling.", "The remaining notes are on the crystal's structure and ground state.", "The magnetic orders were compared without spin–orbit coupling, which is strong on Ir, and can change which is lowest.", "r²SCAN can give a metal moments that are too large, or that the real one lacks, and can choose the wrong order."], "caution": "The crystal's structure or ground state is in some doubt; see the notes after the results.", "values": {"mean_surface_energy_J_per_m2": 1.52, "work_function_eV": [4.34, 3.13], "mean_tensile_surface_stress_averaged_over_directions_N_per_m": 0.5, "outer_atoms_move_out_from_slab_middle_A": [{"Ir": -0.24}, {"Cu": -0.06}], "moment_within_spheres_of_topmost_atoms_μB": [{"Ir": 0.13}, {"Ir": 0.32}], "their_moment_within_spheres_in_the_crystal_μB": [{"Ir": 0.51}, {"Ir": 0.49}]}, "structure": {"cell": {"a": 4.368, "c": 16.655}, "sites": [["Ba", "3a", 0, 0, 0], ["Ir", "3a", 0, 0, 0.1844], ["Ir", "3a", 0, 0, 0.5105], ["Cu", "3a", 0, 0, 0.8178]], "relaxed_in": "r²SCAN", "starting_structure": "a calculated one from the Alexandria database", "slab": {"atoms": 12, "thickness_A": 11.1, "surface_cell": {"a": 4.37, "b": 6.1, "gamma": 111.0}}}, "ground_state": {"method": "r²SCAN", "program": "dft", "energy_above_hull_meV_per_atom": 44, "magnetic_order": "ferromagnetic", "kind_of_order_is_decided_in_this_method": false}, "notes_on_the_results": {"notes": ["Another cut of this face gives 1.54 J/m², as the mean of its two sides.", "The remaining notes are on the crystal's structure and ground state.", "The magnetic order is undecided, since the lowest states are too close to rank with confidence."]}, "run_times": {"this_property": ["The learned potential PET-OMat, first guess at the structure, which DFT may not use (4 atoms): 14 s on 4 vCPUs (AMD EPYC).", "The learned potential PET-OMat, screening and relaxations of candidate slabs, 3 runs (at most 96 atoms): from 25 s (1 face) to 2.0 min (13 faces) on 16 vCPUs, summing to 2.8 min.", "r²SCAN relaxation in a fixed cell, 7 runs (spin-polarised, cell with vacuum): from 29 s (12 atoms, 81 k-points, 5 steps) to 3.5 min (24 atoms, 30 k-points, 5 steps) on 16 vCPUs, summing to 11 min.", "r²SCAN single point, 9 runs (spin-polarised): from 32 s (12 atoms, 117 k-points, cell with vacuum) to 6.0 min (24 atoms, 63 k-points, cell with vacuum) on 16 vCPUs, summing to 16 min.", "r²SCAN single point, 2 runs (4 atoms, spin-polarised): 72 s (2,028 k-points) and 2.4 min (2,223 k-points) on 4 vCPUs (AMD EPYC).", "Together these used 8.2 vCPU-hours.", "These runs were for 6 cuts of its faces together."]}}